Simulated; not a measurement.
{"material": "amorphous Hf₆₃La₃₇ oxide", "family": "amorphous high-κ oxides", "design": {"base": "Hf", "second": "La", "second_percent": 37, "third": null, "third_percent": 0, "fourth": null, "fourth_percent": 0, "nitrogen": 0}, "nominal_atomic_percent": {"Hf": 22.38, "La": 13.14, "O": 64.48}, "method": "One cell of this glass, which learned potentials quenched from the melt and DFT then relaxed. One cell's values scatter about the glass's. Springs kept the hot anions from pairing. So fast a quench leaves more disorder than a real glass has, and the composition may really crystallise or unmix. VASP then calculated the cells in r²SCAN+rVV10 at one k-point, without spin. A cell counts as relaxed if no force is over 0.15 eV/Å. A learned potential proposes how the ions follow a strain or a field, and directions in which it slides are pinned. That can leave one cell's modulus a fifth too high. The moduli are Voigt's averages, an upper bound. Neighbours are counted within 1.32 times the cation's usual distance to its three nearest anions, and their means are over the cations. The mean bond length averages each kind of bond's median. The formation energy is from the elements' crystals and molecules, whose runs had their own cutoff and k-meshes, with no correction. The electrons' responses are plain r²SCAN's. The spectrum is of independent electrons on a finer mesh, with the empty bands raised by HSE06's shift. Tauc's line is fitted where α is 30,000 to 200,000 per cm, and no gap is given where it ends well below the cells' lowest transitions. The index is at 633 nm, from ε∞ in a finite field, with that spectrum's dispersion.", "check_against_measurements": {"summary": "Against measurements on dense films and bulk glasses of oxides and oxynitrides, this method's mean error, and its root-mean-square error in a change, were: density 1% low and 5% (45 cases); Young's modulus 18% low and 21% (29 cases); index 1% high and 3% (34 cases); dielectric constant κ 3% low and 37% (76 cases); Tauc gap 13% low and 23% (31 cases, and 1 with no value). Over amorphous materials of all sorts, they were 1% high and 2% for 50 bond lengths, and 1% high and 13% for 53 coordination numbers. No formation energy or thermal conductivity was compared.", "properties": {"density": {"bar": "met", "least_change_taken_as_resolved": "12%"}, "Young's modulus": {"bar": "missed, with an error in a change of 21% (23% among films), against a bar of 11% and 64% for predicting no change", "least_change_taken_as_resolved": "26%"}, "refractive index": {"bar": "missed, with an error in a change of 4.1% among films, against a bar of 3.5% and 19% for predicting no change", "least_change_taken_as_resolved": "7%"}, "dielectric constant κ": {"bar": "missed, with an error in a change of 37% (45% among films), against a bar of 15% and 90% for predicting no change", "least_change_taken_as_resolved": "57%"}, "Tauc gap": {"bar": "missed, with an error in a change of 23%, against a bar of 9% and 39% for predicting no change", "least_change_taken_as_resolved": "26%"}, "mean bond length": {"bar": "missed, with an error in a change of 2.7% among films, against a bar of 2% and 22% for predicting no change", "least_change_taken_as_resolved": "4%"}, "mean coordination number": {"bar": "missed, with an error in a change of 13% (15% among films), against a bar of 10% and 69% for predicting no change", "least_change_taken_as_resolved": "17%"}}}, "known_limit": "In the comparison with measurements, five of nine films with much La or Zr had a calculated κ of 1.6 to 1.8 times the measured one, though two of LaLuO₃ had a third too little. So a rise in κ that comes from adding either may not be real.", "atoms_in_the_cell": {"Hf": 23, "La": 14, "O": 67}, "density_g_per_cm3": 8.039, "youngs_modulus_gpa": 109.157, "mean_coordination": 6.351, "mean_bond_length_angstrom": 2.248, "formation_energy_ev_per_atom": -3.752, "bulk_modulus_gpa": 98.978, "shear_modulus_gpa": 41.467, "failures": [], "structure_from_the_learned_potential": {"cubic_cell_side_angstrom": 11.398, "positions_angstrom": {"Hf": [[1.873, 11.139, 3.738], [5.849, 1.272, 10.515], [2.677, 2.336, 5.436], [5.642, 2.238, 6.775], [4.798, 8.857, 3.119], [7.123, 7.392, 9.552], [4.173, 7.293, 0.179], [10.711, 0.488, 5.912], [0.991, 6.049, 10.915], [6.665, 9.957, 0.748], [7.169, 4.717, 0.86], [10.17, 3.719, 10.728], [4.083, 10.693, 6.258], [10.581, 0.66, 9.858], [1.765, 7.955, 2.425], [1.029, 9.635, 11.176], [7.529, 7.253, 3.494], [2.236, 7.858, 5.646], [7.387, 10.974, 4.438], [10.465, 9.595, 3.627], [7.073, 4.165, 8.753], [4.41, 9.846, 9.648], [4.229, 3.969, 0.105]], "La": [[4.053, 5.092, 3.535], [1.618, 2.171, 0.692], [11.103, 4.039, 7.445], [2.251, 1.448, 8.792], [9.738, 7.545, 0.699], [0.227, 4.799, 3.317], [5.856, 7.482, 6.357], [3.187, 5.079, 8.282], [0.43, 9.168, 8.126], [9.614, 7.309, 6.04], [7.615, 10.857, 8.016], [8.524, 3.682, 4.829], [9.082, 1.43, 1.967], [5.113, 1.545, 2.754]], "O": [[6.544, 8.334, 2.052], [8.03, 8.286, 7.991], [2.027, 3.26, 7.118], [3.779, 7.282, 2.195], [9.973, 3.243, 3.102], [5.114, 9.703, 7.751], [8.682, 0.101, 5.891], [5.145, 7.785, 9.771], [7.837, 8.601, 11.1], [3.083, 4.109, 1.687], [6.009, 0.169, 5.942], [0.53, 4.162, 0.364], [6.879, 0.61, 0.809], [5.835, 10.626, 2.907], [2.99, 9.754, 2.61], [0.003, 2.531, 9.339], [4.468, 1.949, 0.545], [8.597, 3.376, 0.522], [7.27, 8.916, 4.868], [0.145, 9.326, 1.678], [10.589, 1.716, 0.238], [6.155, 3.421, 10.539], [4.632, 2.944, 5.022], [6.336, 10.571, 10.15], [2.057, 3.826, 4.33], [0.631, 7.363, 6.68], [8.694, 0.692, 9.565], [7.589, 5.694, 10.432], [4.12, 0.409, 9.818], [9.105, 3.984, 8.929], [11.123, 0.12, 3.775], [5.948, 3.79, 2.18], [10.247, 5.744, 10.929], [8.17, 5.986, 2.03], [7.328, 3.349, 6.808], [0.45, 6.578, 1.677], [1.355, 0.801, 5.551], [5.348, 5.725, 0.531], [5.535, 6.966, 4.034], [3.597, 6.65, 6.506], [4.197, 8.987, 5.05], [7.772, 6.133, 5.175], [0.971, 5.369, 9.027], [10.685, 10.085, 10.257], [8.735, 10.455, 2.874], [10.387, 5.185, 5.391], [1.091, 9.049, 4.104], [6.544, 5.976, 8.097], [0.202, 7.865, 10.331], [11.224, 0.098, 7.878], [2.987, 3.205, 10.106], [1.295, 0.234, 10.777], [7.383, 1.517, 3.72], [10.428, 9.593, 5.672], [3.772, 1.184, 7.028], [9.581, 7.749, 3.587], [2.231, 7.993, 0.376], [2.319, 9.673, 6.703], [2.053, 6.639, 3.997], [4.746, 9.365, 0.387], [2.213, 1.279, 2.641], [5.025, 3.704, 7.977], [3.637, 0.348, 4.548], [3.125, 5.785, 10.66], [10.274, 2.386, 6.012], [6.357, 1.464, 8.534], [2.406, 9.511, 9.56]]}}, "structure_relaxed_by_dft": {"cubic_cell_side_angstrom": 11.373, "positions_angstrom": {"Hf": [[1.866, 11.113, 3.733], [5.847, 1.279, 10.492], [2.669, 2.313, 5.397], [5.621, 2.241, 6.758], [4.784, 8.839, 3.098], [7.128, 7.385, 9.527], [4.173, 7.278, 0.171], [10.683, 0.466, 5.901], [0.994, 6.024, 10.9], [6.668, 9.95, 0.763], [7.161, 4.705, 0.86], [10.162, 3.7, 10.696], [4.086, 10.661, 6.243], [10.541, 0.634, 9.858], [1.763, 7.929, 2.421], [1.031, 9.605, 11.16], [7.507, 7.233, 3.479], [2.235, 7.847, 5.635], [7.366, 10.95, 4.424], [10.448, 9.572, 3.608], [7.06, 4.164, 8.729], [4.414, 9.83, 9.64], [4.217, 3.974, 0.061]], "La": [[4.038, 5.074, 3.537], [1.633, 2.157, 0.693], [11.064, 4.024, 7.408], [2.222, 1.423, 8.747], [9.718, 7.534, 0.686], [0.226, 4.774, 3.289], [5.843, 7.467, 6.342], [3.151, 5.067, 8.24], [0.442, 9.126, 8.125], [9.587, 7.306, 6.031], [7.585, 10.841, 7.988], [8.475, 3.688, 4.805], [9.056, 1.426, 1.956], [5.118, 1.573, 2.744]], "O": [[6.531, 8.314, 2.037], [8.044, 8.289, 7.965], [2.014, 3.248, 7.085], [3.768, 7.262, 2.185], [9.933, 3.231, 3.09], [5.129, 9.682, 7.735], [8.663, 0.067, 5.882], [5.156, 7.773, 9.75], [7.817, 8.586, 11.079], [3.098, 4.096, 1.67], [6.003, 0.172, 5.937], [0.53, 4.149, 0.391], [6.866, 0.638, 0.829], [5.823, 10.608, 2.9], [2.969, 9.743, 2.579], [11.363, 2.511, 9.323], [4.457, 1.955, 0.538], [8.573, 3.358, 0.494], [7.236, 8.902, 4.844], [0.144, 9.3, 1.691], [10.582, 1.71, 0.251], [6.14, 3.429, 10.526], [4.624, 2.942, 4.996], [6.324, 10.562, 10.149], [2.051, 3.827, 4.321], [0.644, 7.326, 6.686], [8.648, 0.692, 9.591], [7.57, 5.688, 10.413], [4.118, 0.419, 9.779], [9.09, 3.989, 8.907], [11.09, 0.123, 3.771], [5.983, 3.805, 2.237], [10.235, 5.729, 10.892], [8.169, 5.981, 2.014], [7.307, 3.351, 6.789], [0.45, 6.556, 1.667], [1.353, 0.77, 5.561], [5.338, 5.708, 0.535], [5.514, 6.956, 4.014], [3.597, 6.632, 6.478], [4.162, 8.973, 5.024], [7.732, 6.122, 5.163], [0.947, 5.332, 9.019], [10.633, 10.047, 10.298], [8.708, 10.431, 2.849], [10.354, 5.17, 5.374], [1.101, 9.034, 4.108], [6.562, 5.976, 8.064], [0.218, 7.845, 10.293], [11.169, 0.071, 7.884], [2.955, 3.186, 10.072], [1.284, 0.22, 10.744], [7.376, 1.526, 3.732], [10.426, 9.563, 5.66], [3.769, 1.184, 7.001], [9.55, 7.742, 3.575], [2.225, 7.956, 0.367], [2.325, 9.656, 6.709], [2.045, 6.625, 3.989], [4.739, 9.345, 0.396], [2.181, 1.327, 2.688], [5.01, 3.707, 7.971], [3.63, 0.347, 4.537], [3.125, 5.77, 10.615], [10.231, 2.359, 6.008], [6.351, 1.485, 8.515], [2.416, 9.488, 9.548]]}}, "run_times": ["melt and quench on the learned potential PET-MAD-S 1.6 (with VASP's single points, to correct its pressure), 4 runs (96 to 104 atoms): 7,041 to 9,877 s each on 4 vCPUs (AMD EPYC).", "r²SCAN+rVV10 relaxation in VASP, 6 runs (96 to 104 atoms): 452 to 1,017 s each on 16 vCPUs (AMD EPYC, Intel Xeon).", "r²SCAN response to a field in VASP, 4 runs (96 to 104 atoms): 1,538 to 3,957 s each on 16 vCPUs (AMD EPYC, Intel Xeon).", "r²SCAN+rVV10 force constants in VASP, 4 runs (96 to 104 atoms): 1,028 to 1,432 s each on 16 vCPUs (AMD EPYC, Intel Xeon).", "r²SCAN+rVV10 elastic constants in VASP, 6 runs (96 to 104 atoms): 1,562 to 4,080 s each on 16 vCPUs (AMD EPYC, Intel Xeon).", "HSE06 levels in VASP, 4 runs (96 to 104 atoms): 361 to 638 s each on 16 vCPUs (AMD EPYC, Intel Xeon).", "r²SCAN optical spectrum in VASP, 4 runs (96 to 104 atoms): 696 to 1,396 s each on 16 vCPUs (AMD EPYC, Intel Xeon).", "melt and quench on the learned potential PET-MAD-S 1.6, 2 runs (96 to 104 atoms): 5,240 to 7,684 s each on 4 vCPUs (AMD EPYC).", "r²SCAN response to a field in VASP (again, by damped steps, as the Born charges had missed their sum rule) (96 atoms): 2,669 s on 16 vCPUs (AMD EPYC)."]}